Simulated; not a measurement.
{"formula": "SrGa2P2", "space_group": "R-3m", "property": "relaxed structure and formation energy", "method": {"name": "r²SCAN", "program": "dft", "known_error": "On compounds other than oxides and halides in our tests, it missed measured formation enthalpies by 0.06 eV per atom and volumes by 1.6% on average. Its competing phases and elements may have used any of our builds. Put on one zero, their energies agreed within 0.13 meV per atom in nine of ten, but about one magnetic run in fifty ended in another state."}, "notes": ["A learned potential took the relaxation's first steps, and DFT finished it. No distortion of lower symmetry was looked for, except any that an order of spins or orbitals brings, so the crystal may be unstable against one.", "The hull is built from a list of measured and predicted phases of these elements, in the same method. Most of those were relaxed by a learned potential and then loosely by DFT, which in a few left the potential's cell as it was."], "caution": "Some of these results are doubtful; see the notes after them.", "values": {"formation_energy_eV_per_atom": -0.79, "energy_above_hull_meV_per_atom": 12, "cohesive_energy_eV_per_atom": 3.64, "band_gap_eV": 0.3, "gap_is_direct": false, "least_direct_gap_eV": 0.69, "density_g_per_cm3": 4.29, "volume_Å3_per_atom": 22.38, "magnetic_order": "none", "dimensions_of_bonding": 3, "is_polar": false, "nearest_neighbours_Å": {"Ga–Ga": 2.43, "Ga–P": 2.45, "Sr–P": 3.05}, "neighbours": {"Sr": "6 P at 3.05 Å [SrP₆ octahedron, angles 80 to 100°]", "Ga": "1 Ga at 2.43 Å and 3 P at 2.45 Å [GaP₃, with angles of 106°]", "P": "3 Ga at 2.45 Å and 3 Sr at 3.05 Å"}, "shortest_distances_of_other_pairs_Å": {"Sr–Ga": 3.75, "Sr–Sr": 3.92}, "lowest_mixture_of_other_formulas": [{"formula": "Sr3Ga2P4", "space_group": "C2/c", "share_of_atoms": 0.514, "formation_energy_eV_per_atom": -1.054, "structure_is_from": "the Materials Project"}, {"formula": "GaP", "space_group": "F-43m", "share_of_atoms": 0.343, "formation_energy_eV_per_atom": -0.526, "structure_is_from": "the Materials Project"}, {"formula": "SrGa4", "space_group": "I4/mmm", "share_of_atoms": 0.143, "formation_energy_eV_per_atom": -0.479, "structure_is_from": "the Materials Project"}], "energy_above_that_mixture_meV_per_atom": 0}, "structure": {"cell": {"a": 3.919, "c": 25.236}, "sites": [["Sr", "3a", 0, 0, 0], ["Ga", "6c", 0, 0, 0.4518], ["P", "6c", 0, 0, 0.2523]], "relaxed_in": "r²SCAN", "before_relaxation": {"source": "a calculated one, made by putting other elements into a structure from the Materials Project or the Crystallography Open Database and relaxing it with the learned potential PET-OMat", "space_group": "R-3m", "cell": {"a": 3.948, "c": 25.459}, "sites": [["Sr", "3a", 0, 0, 0], ["Ga", "6c", 0, 0, 0.4516], ["P", "6c", 0, 0, 0.2528]]}}, "notes_on_the_results": {"notes": ["With a gap as narrow as this crystal's, r²SCAN can put the wrong valley lowest, as it does in Ge.", "Through its 6 P, Sr shares edges with 6 Sr and 6 Ga, and corners with 6 Ga. Through its 3 P, Ga shares edges with 3 Sr, and corners with 3 Sr and 6 Ga (Ga–P–Ga 106°).", "The formation energy is relative to fcc Sr (ferromagnetic in r²SCAN, unlike the real metal; the moments lower that metal by about 8 meV per Sr atom), α-Ga and black P (measured enthalpies usually start from red P or else from white P, which lies higher).", "The crystal lies 12 meV per atom above another structure of this formula, one built by analogy with a form of SrGa₂As₂, in space group P2/m. That structure has a formation energy of −0.803 eV per atom and 22.4 Å³ per atom, and is listed with 20 atoms in its primitive cell. On its own mesh of k-points, that structure's gap is 0.9 eV in r²SCAN (a full calculation, which looks between those k-points, may find it up to 1 eV narrower, or closed).", "No moments survive from a start with parallel spins.", "The band gap is indirect, from the zone-boundary point k = (0, 0, 1.5) to the zone-boundary point k = (0, 0.5, 1). The least direct gap lies at the zone-boundary point k = (0, 0, 1.5). Here k is in the reciprocal axes of the conventional cell.", "In r²SCAN, a gap as narrow as this crystal's is often half the real one, or less."]}, "run_times": {"relaxation_and_ground_state": ["r²SCAN single point, 2 runs (5 atoms): 3 s (100 k-points, spin-polarised) and 11 s (432 k-points) on 4 vCPUs.", "r²SCAN relaxation (5 atoms, 100 k-points, 5 steps): 11 s on 4 vCPUs (Intel Xeon Platinum 8124M).", "r²SCAN single point with band energies, 2 runs (5 atoms, 242 k-points): 4 s (bands at 39 k-points) and 6 s (bands at 151 k-points) on 4 vCPUs.", "Together these used 2.3 vCPU-minutes."]}}